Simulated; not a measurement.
{"formula": "La5Tl3", "space_group": "I4/mcm", "property": "electric field gradients and quadrupole couplings", "method": {"name": "r²SCAN", "program": "dft", "known_error": "These runs use the DFT code's usual PAW data, as the ground state did."}, "notes": ["The gradients are for atoms at rest. Vzz is the tensor's principal value of largest size. A coupling is the size of eQVzz/h, for the isotope's tabulated quadrupole moment Q (Stone, IAEA, INDC(NDS)-0833, 2021). A site's number counts its element's sites in the structure's order.", "Spin–orbit coupling is left out, which can move the gradients at and beside Tl. In our tests it moved some heavy elements' by next to nothing, and Bi's in Bi₂Se₃ by over half.", "We haven't compared a gradient at Tl1 and Tl2 with measurement, so the known error doesn't cover it.", "The gradients are those of the magnetic state, whose order, uneven filling of the orbitals or slight distortion can give a site a gradient or an asymmetry that the structure's symmetry forbids. Where it makes a site's atoms differ, the largest is given. An NQR line leaves out the hyperfine field of that order, which would split it.", "The remaining notes are on the crystal's structure and ground state.", "r²SCAN can give a metal moments that are too large, or that the real one lacks, and can choose the wrong order."], "caution": "Some of these results are doubtful; see the notes after them.", "values": {"sites": {"La1": {"Vzz_1e21_V_per_m2": 24.5, "asymmetry": 0.0, "Vzz_axis": "along c (towards a neighbouring La)", "isotope": "139La", "quadrupole_coupling_size_MHz": 122, "highest_NQR_line_MHz": 26.2}, "La2": {"Vzz_1e21_V_per_m2": -7.89, "asymmetry": 0.93, "Vzz_axis": "at right angles to c", "isotope": "139La", "quadrupole_coupling_size_MHz": 39.3, "highest_NQR_line_MHz": 7.63}, "Tl1": {"Vzz_1e21_V_per_m2": 42.9, "asymmetry": 0.0}, "Tl2": {"Vzz_1e21_V_per_m2": 5.44, "asymmetry": 0.22}}}, "structure": {"cell": {"a": 12.862, "c": 6.438}, "sites": [["La", "4b", 0, 0.5, 0.25], ["La", "16k", 0.0879, 0.2179, 0], ["Tl", "4a", 0, 0, 0.25], ["Tl", "8h", 0.1596, 0.6596, 0]], "relaxed_in": "r²SCAN", "starting_structure": "a calculated one from the Materials Project"}, "ground_state": {"method": "r²SCAN", "program": "dft", "energy_above_hull_meV_per_atom": 0, "magnetic_order": "ferromagnetic"}, "notes_on_the_results": {"notes": ["At Tl1 and Tl2, a coarser mesh of k-points may change the gradient by up to a quarter, or by 0.04 × 10²¹ V/m² where it is small.", "Where the asymmetry is near 1, Vzz's sign and axis say little.", "The remaining notes are on the crystal's structure and ground state.", "Spin–orbit coupling takes the ground state's largest spin moment from 0.24 to 0.12 μB."]}, "run_times": {"this_property": ["r²SCAN single point with electric field gradients (16 atoms, 360 k-points, spin-polarised): 2.2 min on 16 vCPUs (Intel Xeon).", "r²SCAN single point with electric field gradients on a coarser k-mesh as a check (16 atoms, 160 k-points, spin-polarised): 9.2 min on 4 vCPUs (Intel Xeon).", "Together these used 72 vCPU-minutes."]}}